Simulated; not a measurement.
{"formula": "C12H17NS", "space_group": "P2_1", "property": "Bader charges", "method": {"name": "r²SCAN+rVV10, with Bader's analysis of the density", "program": "our DFT code", "known_error": "In our tests on over 100 crystals, our DFT code's and VASP's mean charges of an element differed by 0.01 e in the median, and by about 0.3 e at most, in perchlorates, where our DFT code's match a calculation with all the electrons."}, "notes": ["Sites are numbered by element in the order of the structure's list, and are given only where an element's atoms differ by 0.05 e or more.", "A Bader charge is not an oxidation state: in a salt it's usually smaller, and in an alloy it also counts how the atoms share the space.", "Our own script averages the atoms' charges, and gives any maximum of the density on a bond between two like atoms of a non-metal or metalloid to those atoms.", "The remaining notes are on the crystal's structure and ground state.", "In a crystal of molecules, the gap in r²SCAN+rVV10 was typically 35 to 45% narrower than by G₀W₀ in our tests."], "values": {"mean_charges_e": {"C": 0.03, "H": 0.05, "N": -1.17, "S": -0.01}, "charges_of_unlike_sites_e": {"C1": -0.05, "C2": -0.04, "C3": -0.04, "C4": -0.02, "C5": 0.02, "C6": -0.18, "C7": -0.05, "C8": 0.37, "C9": -0.02, "C10": 0.43, "C11": -0.01, "C12": -0.02, "H1": 0.03, "H2": 0.06, "H3": 0.04, "H4": 0.05, "H5": 0.01, "H6": 0.01, "H7": 0.01, "H8": 0.01, "H9": 0.02, "H10": 0.02, "H11": 0.0, "H12": 0.06, "H13": 0.02, "H14": 0.4, "H15": 0.03, "H16": 0.01, "H17": 0.01}, "mean_basin_volumes_Å3": {"C": 9.6, "H": 6.7, "N": 13.2, "S": 25.5}}, "structure": {"cell": {"a": 7.179, "b": 7.769, "c": 9.88, "beta": 102.66}, "sites": [["C", "2a", 0.0157, 0, 0.1221], ["C", "2a", 0.0975, 0.1627, 0.1376], ["C", "2a", 0.1094, 0.8644, 0.2008], ["C", "2a", 0.1148, 0.5578, 0.5492], ["C", "2a", 0.2664, 0.8221, 0.664], ["C", "2a", 0.2707, 0.1931, 0.2311], ["C", "2a", 0.2825, 0.8922, 0.293], ["C", "2a", 0.2901, 0.6286, 0.6491], ["C", "2a", 0.3624, 0.1108, 0.7595], ["C", "2a", 0.3672, 0.0556, 0.3096], ["C", "2a", 0.4121, 0.9195, 0.7728], ["C", "2a", 0.4184, 0.8569, 0.9196], ["H", "2a", -0.0139, 0.5878, 0.5862], ["H", "2a", 0.0257, 0.2701, 0.0783], ["H", "2a", 0.051, 0.7352, 0.1888], ["H", "2a", 0.1188, 0.4803, 0.9516], ["H", "2a", 0.1017, 0.6144, 0.4462], ["H", "2a", 0.1232, 0.418, 0.5396], ["H", "2a", 0.1268, 0.8428, 0.6897], ["H", "2a", 0.2238, 0.1305, 0.7859], ["H", "2a", 0.2595, 0.8815, 0.5626], ["H", "2a", 0.2777, 0.8703, 0.9442], ["H", "2a", 0.2999, 0.5666, 0.7505], ["H", "2a", 0.3553, 0.7863, 0.3543], ["H", "2a", 0.3521, 0.1557, 0.6532], ["H", "2a", 0.4291, 0.479, 0.5305], ["H", "2a", 0.468, 0.1889, 0.8291], ["H", "2a", 0.4613, 0.7221, 0.9327], ["H", "2a", 0.4799, 0.4323, 0.005], ["N", "2a", 0.4602, 0.5816, 0.5954], ["S", "2a", 0.3449, 0.4082, 0.262]], "relaxed_in": "r²SCAN+rVV10", "starting_structure": "a measured one from the Crystallography Open Database"}, "ground_state": {"method": "r²SCAN+rVV10", "program": "our DFT code", "energy_above_hull_meV_per_atom": 112, "magnetic_order": "none"}, "run_times": {"this_property": ["Our DFT code, r²SCAN+rVV10 single point with Bader charges (62 atoms, 72 k-points): 31 s on 16 vCPUs (AMD EPYC)."]}}